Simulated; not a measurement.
{"formula": "Cr4Se3S3", "space_group": "R3", "property": "piezoelectric response", "method": {"name": "r²SCAN, from the Berry phases and stresses of strained cells, the Born charges and the vibrations at Γ, at 0 K, with those charges from Berry phases, and with the electronic permittivity in PBEsol+U (U = 2.8 eV on Cr), in its magnetic order", "program": "dft", "known_error": "In our tests of r²SCAN on three crystals like wurtzite, d₃₃ was 2 to 20% from the measured one, and a soft crystal's coefficients, or those whose electrons' and atoms' parts largely cancel, can be much further off; none of those tests was on a magnet."}, "notes": ["The coefficients are the independent ones of one domain, in Voigt's notation, with x along a and y in the plane of a and b. e is for a held strain, and d for a free crystal. Both change sign in the inverted crystal.", "The remaining notes are on the crystal's structure and ground state.", "r²SCAN can choose the wrong magnetic order, or give one to a crystal that really has none."], "caution": "Some of these results are doubtful; see the notes after them.", "structure": {"cell": {"a": 6.117, "c": 17.286}, "sites": [["Cr", "3a", 0, 0, -0.0104], ["Cr", "3a", 0, 0, 0.1542], ["Cr", "3a", 0, 0, 0.3385], ["Cr", "3a", 0, 0, 0.6667], ["Se", "9b", 0.0042, 0.6576, 0.9127], ["S", "9b", 0.0166, 0.345, 0.7394]], "relaxed_in": "r²SCAN", "starting_structure": "a calculated one from the Materials Project"}, "values": {"largest_longitudinal_e_C_per_m2": 0.09, "largest_longitudinal_d_pC_per_N": 1.0, "largest_shear_d_pC_per_N": 2.1, "size_of_hydrostatic_d_pC_per_N": 0.2, "largest_longitudinal_g_mV_m_per_N": 4.9, "largest_thickness_coupling_k2_percent": 0.0, "largest_shear_thickness_coupling_k2_percent": 0.1, "largest_clamped_film_e31f_C_per_m2": 0.14, "largest_harvesting_figure_GPa": 0.1, "e_C_per_m2": {"e11": 0.07, "e14": 0.06, "e15": 0.0, "e22": -0.04, "e31": 0.07, "e33": -0.06}, "d_pC_per_N": {"d11": 0.7, "d14": 1.2, "d15": -0.1, "d22": -0.5, "d31": 0.6, "d33": -1.0}, "elastic_constants_GPa": {"C11": 136, "C12": 35.4, "C13": 38.7, "C33": 107, "C44": 54.5, "C14": -2.3, "C15": 5.2}}, "ground_state": {"method": "r²SCAN", "program": "dft", "energy_above_hull_meV_per_atom": 11, "magnetic_order": "antiferromagnetic"}, "notes_on_the_results": {"notes": ["Perturbation theory here doesn't take r²SCAN with spin, so the electronic permittivity, on which k² and g rest in part, is PBEsol+U's. HSE06 gave no electronic permittivity. The response to a field didn't converge with the k-points of our usual mesh, and no finer one was run. So PBEsol stood in for HSE06, with a U of 2.8 eV on Cr. In our tests PBEsol+U's value was 8 to 34% above HSE06's in seven magnets, and 81% in one with a narrow gap, so it doesn't compare well with another crystal's in HSE06.", "The longitudinal e is largest in size along (x, y, z) = (0.96, 0.18, 0.20), at +0.09 C/m². Of that, −0.01 comes from the electrons with the atoms held, and +0.10 from the atoms' shifts, to which the vibration at 336 cm⁻¹ (72% S and 27% Cr, by kinetic energy) gives +0.18.", "A plate's most nearly longitudinal thickness vibration has a coupling k² of under 0.1%, however the plate is cut. A shear thickness vibration's k² is up to 0.1%, with the normal along (x, y, z) = (−0.34, 0.91, 0.24). Its motion is along (x, y, z) = (0.91, 0.23, 0.34), with an e of 0.08 C/m² in size and a stiffness at zero field of 47.9 GPa. The static permittivity along that normal is 21.6.", "In a film that its substrate holds in the plane, the transverse coefficient e₃₁,f, which is the charge on its faces for a stretch in the plane, is up to 0.14 C/m² in size, with the film's normal along (x, y, z) = (0.36, 0.92, 0.14). With that normal, e₃₁,f is +0.14 C/m² for a stretch along (x, y, z) = (0.86, −0.28, −0.42), against −0.02 for one across that. Of the +0.14, +0.04 comes from the electrons with the atoms held, and +0.10 from the atoms' shifts, to which the vibration at 336 cm⁻¹ (72% S and 27% Cr, by kinetic energy) gives +0.12. The harvesting figure e₃₁,f²/ε is up to 0.10 GPa, with the normal along (x, y, z) = (0.36, 0.92, 0.12), where the film's relative permittivity is 21.5.", "In size, the largest longitudinal d is 1.0 pC/N, along c. The largest voltage coefficient g of a plate with electrodes on its faces, which is d over the free crystal's permittivity, both along its normal, is 4.9 mV m/N, along (x, y, z) = (0.97, 0.20, 0.14). The largest shear coefficient of any cut is 2.1 pC/N in size, with the field along (x, y, z) = (−0.28, 0.74, 0.61), and the shear in a plane that contains the field. The hydrostatic coefficient, which is the polarisation that an equal pressure on all sides gives, is 0.2 pC/N in size. For a field along the polar axis, in whichever sense gives the larger result, the least of the three principal strain coefficients is −0.6 pC/N. That is no further from zero than its error of 0.8 pC/N, so its sign isn't settled.", "No total e here reaches 0.1 C/m², and two programs' values can differ by 0.02 C/m², so e and the figures that follow from it are rough.", "For comparison, the crystal was relaxed again and calculated wholly in PBEsol, with a U of 2.8 eV on Cr. Its volume there is 0.7% smaller. Its gap on the k-mesh is then 0.42 eV. That gives a largest longitudinal e of 0.12 C/m² and d of 1.2 pC/N. That relaxation, and any run in PBEsol with phonons or Berry phases, count in this record's times, but not in its values.", "The remaining notes are on the crystal's structure and ground state.", "Against the structure on which the magnetic orders were first compared, the lowest one's relaxation shifts atoms by up to 0.06 Å.", "Without a U, the gap in r²SCAN of a compound with moments on an open d shell can be several times too narrow."]}, "run_times": {"this_property": ["r²SCAN finite-difference Γ-point phonons with their ground state (20 atoms, 108 k-points, spin-polarised): 14 min on 16 vCPUs (AMD EPYC).", "r²SCAN single point with Berry-phase polarisation, 26 runs (20 atoms, spin-polarised): from 31 s (6×6×6 k-mesh) to 10 min (8×8×8 k-mesh) on 16 vCPUs, summing to 58 min.", "HSE06 single point (20 atoms, 25 k-points, spin-polarised): 46 s on 16 vCPUs (AMD EPYC).", "HSE06 DFPT permittivity and Born charges with their ground state (20 atoms, 25 k-points, spin-polarised): 75 min on 32 vCPUs (AMD EPYC).", "PBEsol+U single point, 18 runs (20 atoms, spin-polarised): from 9 s (16 k-points, light settings) to 46 s (32 k-points) on 4 vCPUs (AMD EPYC), summing to 6.7 min.", "PBEsol+U single point, 3 runs (20 atoms, spin-polarised): from 13 s to 15 s (both of those: 108 k-points) on 16 vCPUs (AMD EPYC), summing to 43 s.", "PBEsol+U search for the lowest filling of the orbitals, 3 runs (20 atoms, 16 k-points, spin-polarised, light settings): 14 to 44 s each on 4 vCPUs (AMD EPYC), summing to 73 s.", "PBEsol+U single point with band energies, 4 runs (20 atoms, 108 k-points, spin-polarised): from 17 s (bands at 12 k-points) to 41 s (bands at 69 k-points) on 16 vCPUs (AMD EPYC), summing to 2.0 min.", "PBEsol+U DFPT permittivity and Born charges with their ground state (20 atoms, 108 k-points, 6×6×6 k-mesh for the density and further k-points of its own for the field's response, spin-polarised): 3.6 min on 32 vCPUs (AMD EPYC).", "PBEsol+U relaxation (20 atoms, 50 k-points, spin-polarised, 5 steps): 18 s on 16 vCPUs (AMD EPYC).", "PBEsol+U DFPT Γ-point phonons, permittivity and Born charges with their ground state (20 atoms, 108 k-points, 256-point k-mesh for the density and further k-points of its own for the field's response, spin-polarised): 3.7 min on 32 vCPUs (AMD EPYC).", "PBEsol+U single point with Berry-phase polarisation (20 atoms, 8×8×8 k-mesh, spin-polarised): 77 s on 16 vCPUs (AMD EPYC).", "PBEsol+U single point with Berry-phase polarisation, 4 runs (20 atoms, 8×8×8 k-mesh, spin-polarised): 2.3 to 4.1 min each on 32 vCPUs, summing to 12 min.", "Together these used 71 vCPU-hours."]}}